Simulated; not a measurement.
{"material": "amorphous SiO₂/largely crystalline HfO₂ with an oxide layer of 75% Ac and 25% Pm", "family": "dipole layers between amorphous silica and largely crystalline hafnia", "design": {"dopant": "Ac", "codopant": "Pm", "share": 25}, "added_cations_1e14_per_cm2": {"Ac": 5.44, "Pm": 1.81}, "method": "Learned potentials made this structure. NEP89 quenched the two films, and PET-MAD relaxed them, and then, with every mass set to 25 u, melted the middle of the stack at 5000 K, held it at 3200 K for 4.5 ps, cooled it to 1400 K in 9 ps and then to 100 K, and relaxed it. r²SCAN in our DFT code at 500 eV (PAW, Γ point, dipole correction) then relaxed it for up to 12 steps, towards 0.12 eV/Å. Atoms tagged 0 stayed where the potentials put them, and those tagged 2 moved as one body. The undoped stacks' and crystalline oxides' values were calculated beforehand in our DFT code, with the same PAW files. A threshold shift is the vacuum step of a blank, which is the same stack with a layer of HfO₂, less this stack's. The learned potential is poor for open 4f shells, so it melted La in place of Pm, and only the DFT relaxation tells the two apart. There Pm is trivalent, with its 4f electrons held in the core, so their levels are left out of the gap.", "check_against_measurements": "This method missed its check: for six elements, differences between mean shifts were 0.32 V off, where 0.25 was allowed and predicting no change gives 0.44. That supports a large change's direction, and not its size. The other quantities are unchecked. No measured shift was compared for Ac. No measured shift was compared for Pm.", "limits": "There is no silicon channel, gate metal or fixed charge, and the layer was put at the interface by hand. The potentials have no explicit long-range electrostatics. PET-MAD's energies favour large dipoles more than r²SCAN's do, so it probably exaggerates differences between layers. The slab's free faces can set its gap. The melt's height is fixed by an assumed volume for each oxide, which the added thickness mostly repeats.", "note": "This is one small glass. Its step scatters from glass to glass by 0.6 to 1.2 V, depending on the layer, so only the mean of many is a prediction. A state's shares are as our DFT code divides it among the atoms, and another division would give other shares.", "caution": "Some of these results are doubtful; see the notes after them.", "zero_of_the_shifts": "The blank only adds HfO₂ to HfO₂, which should shift nothing, yet its vacuum step lies 0.26 ± 0.05 V from that of the stack with no layer, for an unknown cause. So the zero of these shifts is unsure by about that much, and those from the blank were mostly more negative than the measured ones.", "threshold_shift_of_all_cells_V": {"mean": -0.536, "standard_error": 0.059, "cells": 127, "mean_from_the_stack_with_no_layer": -0.267}, "r2SCAN": {"vacuum_step_hafnia_less_silica_eV": -0.34, "slab_gap_eV": 3.673, "highest_filled_state_shares": {"O": 0.94, "Si": 0.0, "Hf": 0.05, "Ac": 0.01, "Pm": 0.0}, "lowest_empty_state_shares": {"O": 0.41, "Si": 0.01, "Hf": 0.54, "Ac": 0.04, "Pm": 0.0}, "threshold_shift_V": -0.658, "largest_force_left_eV_per_angstrom": 0.074, "dopants": {"Ac": {"effective_coordination_number": 5.64, "oxygen_bond_angstrom": 2.553, "share_of_its_oxygens_on_Si": 0.38, "share_of_its_oxygens_on_Hf": 0.62}, "Pm": {"effective_coordination_number": 5.8, "oxygen_bond_angstrom": 2.396, "share_of_its_oxygens_on_Si": 0.57, "share_of_its_oxygens_on_Hf": 0.36}}, "Si_O_Si_bridges": 42, "oxygens_on_one_Si": 12, "O_O_bonds": 0}, "structure_from_the_learned_potentials": {"cell_angstrom": [10.5, 10.5, 30.0], "elements": "O O Si Si Si Si O Si O O O Si O O O O O O O O Si Si Si Si O O O O O O O Si O O O O O O Si O Si O O O Si Si Si Si O O Si Si Si O O O Si O O O O O O Si Si Si O O O O O O Hf O O O Hf O Hf O O Hf Hf O Hf O O O O Hf O Hf Hf O O O O O O O O O O O O O O O O Hf O O Hf Hf O Hf O O O O Hf Hf Hf O Hf Hf Hf Hf O O O O O O Hf O O O O Hf Hf O O Hf O Ac Pm O O Ac O Pm Ac O O O O O Ac O O Ac Ac O", "tags": "01000011111001110101001001000010001001101101101111101111101100010011000011211122222122212221112211222121211111121222211212121221121122211211212111111111111111111111", "positions_angstrom": [[1.488, 1.186, 7.042], [3.731, 1.364, 10.207], [5.208, 3.607, 6.386], [2.001, 6.512, 8.607], [0.108, 1.765, 7.736], [2.524, 10.424, 6.816], [8.825, 2.723, 11.161], [5.568, 9.581, 11.471], [3.008, 1.041, 12.865], [6.06, 10.224, 15.243], [7.068, 9.289, 11.022], [10.142, 4.735, 8.036], [2.964, 9.984, 8.335], [9.003, 7.79, 10.272], [4.611, 9.419, 10.19], [5.214, 8.44, 12.592], [0.076, 7.246, 5.242], [8.9, 7.806, 12.894], [6.92, 10.474, 6.254], [0.577, 4.556, 13.86], [5.449, 0.636, 6.588], [6.545, 5.991, 6.528], [4.077, 4.704, 11.634], [3.738, 6.014, 6.251], [5.057, 3.62, 8.002], [6.762, 3.994, 10.072], [7.717, 6.801, 5.772], [5.443, 2.107, 5.909], [2.614, 6.814, 5.418], [1.752, 9.341, 5.884], [2.256, 7.137, 10.039], [5.653, 4.68, 9.066], [9.348, 0.839, 7.227], [1.266, 7.563, 7.611], [9.273, 10.474, 10.568], [9.539, 5.99, 7.216], [3.376, 6.123, 7.836], [2.701, 7.548, 12.454], [8.297, 4.135, 10.529], [9.103, 8.836, 6.357], [4.172, 7.282, 13.162], [0.146, 1.793, 9.387], [10.342, 3.314, 7.256], [5.434, 0.604, 12.028], [7.42, 0.504, 15.831], [9.23, 7.217, 6.172], [4.088, 1.546, 11.809], [0.992, 5.794, 14.852], [4.535, 5.119, 10.141], [9.162, 4.503, 9.265], [9.917, 1.483, 10.835], [4.172, 0.146, 9.213], [1.899, 6.5, 11.47], [8.658, 10.024, 15.317], [8.491, 5.383, 11.615], [0.33, 6.614, 11.688], [9.22, 6.884, 11.628], [7.96, 9.428, 8.452], [2.466, 5.001, 11.667], [2.364, 5.402, 15.632], [6.523, 4.466, 5.96], [3.907, 4.44, 5.823], [3.986, 0.092, 6.068], [8.33, 9.265, 10.017], [1.427, 7.761, 5.994], [8.323, 10.082, 7.025], [4.358, 3.166, 12.046], [4.691, 5.804, 12.677], [5.176, 6.732, 6.061], [1.083, 5.178, 8.647], [6.45, 5.825, 8.178], [5.37, 0.556, 8.208], [7.395, 1.641, 20.712], [5.281, 4.792, 16.521], [7.532, 4.119, 22.935], [2.68, 8.006, 17.376], [3.023, 9.136, 19.185], [8.037, 3.419, 20.158], [7.532, 7.9, 24.314], [0.537, 6.653, 22.733], [4.032, 4.125, 22.945], [5.783, 5.236, 23.219], [4.03, 7.903, 24.32], [9.703, 4.991, 21.099], [5.782, 10.491, 23.227], [0.532, 4.124, 22.945], [9.282, 1.354, 24.707], [2.604, 2.881, 21.198], [2.281, 1.359, 24.714], [4.032, 2.655, 24.338], [5.782, 1.356, 24.705], [0.122, 6.782, 20.48], [7.668, 5.426, 20.523], [10.232, 5.722, 15.917], [2.282, 9.051, 24.751], [2.282, 3.803, 24.758], [9.313, 9.553, 18.553], [1.107, 8.488, 20.032], [9.278, 3.799, 24.756], [0.535, 9.378, 22.935], [4.024, 1.406, 22.752], [2.016, 5.487, 21.027], [2.281, 6.609, 24.698], [8.09, 7.671, 16.748], [7.531, 1.401, 22.749], [0.392, 1.723, 19.674], [8.278, 4.292, 17.081], [5.721, 5.239, 21.114], [5.714, 2.351, 19.759], [4.001, 1.534, 20.614], [1.439, 10.421, 18.094], [4.02, 6.654, 22.734], [6.962, 5.89, 16.844], [0.534, 7.901, 24.319], [5.784, 9.047, 24.746], [2.282, 10.497, 23.232], [7.532, 9.374, 22.928], [3.352, 2.172, 18.777], [10.495, 6.324, 18.525], [4.03, 9.378, 22.935], [3.813, 6.284, 16.802], [0.532, 2.654, 24.339], [0.84, 3.396, 20.767], [9.283, 6.604, 24.686], [0.053, 10.257, 19.842], [9.282, 5.235, 23.218], [2.282, 5.241, 23.223], [3.943, 5.971, 20.452], [5.816, 0.285, 21.105], [5.785, 3.801, 24.757], [7.364, 5.827, 14.808], [2.659, 10.495, 20.743], [5.78, 6.607, 24.685], [0.534, 1.406, 22.752], [7.532, 2.652, 24.335], [0.398, 2.92, 16.446], [1.088, 3.864, 18.825], [9.281, 9.044, 24.744], [1.371, 10.33, 14.917], [1.643, 1.96, 17.864], [9.284, 10.491, 23.228], [6.964, 6.102, 18.857], [7.53, 6.648, 22.731], [10.201, 4.583, 17.544], [0.918, 7.379, 14.485], [3.7, 9.812, 15.893], [1.708, 2.335, 14.38], [7.114, 0.568, 17.45], [8.733, 7.294, 20.437], [5.36, 2.517, 17.441], [7.464, 2.032, 15.279], [7.216, 8.19, 14.574], [0.614, 9.394, 13.069], [0.25, 1.298, 12.193], [3.69, 5.464, 18.594], [4.433, 10.129, 18.23], [4.283, 7.84, 20.003], [5.505, 7.46, 16.94], [10.476, 8.381, 16.825], [4.141, 7.514, 14.723], [3.027, 1.801, 16.209], [6.915, 8.788, 18.729], [8.634, 3.952, 14.492], [8.968, 0.266, 21.003]]}, "structure_after_r2SCAN": {"cell_angstrom": [10.5, 10.5, 30.0], "elements": "O O Si Si Si Si O Si O O O Si O O O O O O O O Si Si Si Si O O O O O O O Si O O O O O O Si O Si O O O Si Si Si Si O O Si Si Si O O O Si O O O O O O Si Si Si O O O O O O Hf O O O Hf O Hf O O Hf Hf O Hf O O O O Hf O Hf Hf O O O O O O O O O O O O O O O O Hf O O Hf Hf O Hf O O O O Hf Hf Hf O Hf Hf Hf Hf O O O O O O Hf O O O O Hf Hf O O Hf O Ac Pm O O Ac O Pm Ac O O O O O Ac O O Ac Ac O", "tags": "01000011111001110101001001000010001001101101101111101111101100010011000011211122222122212221112211222121211111121222211212121221121122211211212111111111111111111111", "positions_angstrom": [[1.488, 1.186, 7.042], [3.712, 1.36, 10.193], [5.208, 3.607, 6.386], [2.001, 6.512, 8.607], [0.108, 1.765, 7.736], [2.524, 10.424, 6.816], [8.753, 2.55, 11.008], [5.578, 9.611, 11.456], [3.105, 1.298, 12.918], [5.97, 10.047, 15.05], [7.087, 9.359, 11.01], [10.142, 4.735, 8.036], [2.964, 9.984, 8.335], [8.871, 7.659, 10.239], [4.636, 9.418, 10.162], [5.203, 8.448, 12.534], [0.076, 7.246, 5.242], [8.585, 7.577, 12.856], [6.92, 10.474, 6.254], [0.611, 4.408, 13.846], [5.449, 0.636, 6.588], [6.545, 5.991, 6.528], [4.068, 4.762, 11.563], [3.738, 6.014, 6.251], [5.057, 3.62, 8.002], [6.736, 3.936, 10.033], [7.717, 6.801, 5.772], [5.443, 2.107, 5.909], [2.614, 6.814, 5.418], [1.752, 9.341, 5.884], [2.195, 7.152, 10.04], [5.653, 4.68, 9.066], [9.348, 0.839, 7.227], [1.266, 7.563, 7.611], [9.385, 10.32, 10.557], [9.539, 5.99, 7.216], [3.376, 6.123, 7.836], [2.666, 7.533, 12.484], [8.278, 4.007, 10.472], [9.103, 8.836, 6.357], [4.164, 7.288, 13.099], [0.17, 1.73, 9.375], [10.342, 3.314, 7.256], [5.447, 0.644, 11.969], [7.363, 0.332, 15.504], [9.23, 7.217, 6.172], [4.138, 1.638, 11.777], [0.981, 5.654, 14.839], [4.538, 5.217, 10.078], [9.13, 4.457, 9.218], [9.932, 1.381, 10.814], [4.172, 0.146, 9.213], [1.838, 6.536, 11.493], [8.547, 9.839, 14.859], [8.513, 5.204, 11.586], [0.254, 6.652, 11.697], [9.115, 6.753, 11.605], [7.96, 9.428, 8.452], [2.452, 5.034, 11.608], [2.408, 5.379, 15.561], [6.523, 4.466, 5.96], [3.907, 4.44, 5.823], [3.986, 0.092, 6.068], [8.328, 9.193, 10.012], [1.427, 7.761, 5.994], [8.323, 10.082, 7.025], [4.496, 3.246, 11.869], [4.712, 5.832, 12.604], [5.176, 6.732, 6.061], [1.083, 5.178, 8.647], [6.45, 5.825, 8.178], [5.37, 0.556, 8.208], [7.514, 1.575, 20.673], [5.281, 4.67, 16.568], [7.644, 4.07, 22.902], [2.732, 7.919, 17.317], [3.096, 9.084, 19.09], [8.156, 3.355, 20.143], [7.644, 7.851, 24.281], [0.649, 6.604, 22.7], [4.144, 4.075, 22.912], [5.895, 5.186, 23.185], [4.142, 7.854, 24.287], [9.831, 4.883, 21.081], [5.894, 10.442, 23.194], [0.644, 4.074, 22.911], [9.394, 1.305, 24.674], [2.712, 2.812, 21.156], [2.393, 1.31, 24.681], [4.144, 2.606, 24.305], [5.894, 1.307, 24.671], [0.282, 6.656, 20.46], [7.804, 5.407, 20.501], [10.272, 5.488, 15.967], [2.394, 9.002, 24.718], [2.394, 3.754, 24.724], [9.322, 9.502, 18.481], [1.167, 8.382, 19.883], [9.39, 3.75, 24.723], [0.647, 9.328, 22.901], [4.136, 1.356, 22.718], [2.142, 5.442, 21.012], [2.392, 6.559, 24.665], [8.106, 7.552, 16.627], [7.642, 1.352, 22.716], [0.466, 1.606, 19.661], [8.222, 4.069, 17.021], [5.845, 5.218, 21.077], [5.852, 2.2, 19.634], [4.117, 1.459, 20.555], [1.518, 10.333, 18.056], [4.132, 6.604, 22.701], [6.988, 5.726, 16.838], [0.646, 7.852, 24.286], [5.896, 8.998, 24.713], [2.394, 10.448, 23.199], [7.644, 9.325, 22.895], [3.424, 2.069, 18.749], [10.484, 6.109, 18.53], [4.142, 9.329, 22.902], [3.858, 6.186, 16.762], [0.644, 2.605, 24.306], [0.929, 3.262, 20.749], [9.395, 6.555, 24.653], [0.087, 10.145, 19.753], [9.394, 5.186, 23.185], [2.394, 5.192, 23.19], [4.054, 5.944, 20.42], [5.923, 0.236, 21.096], [5.897, 3.752, 24.724], [7.299, 5.661, 14.811], [2.803, 10.406, 20.698], [5.892, 6.558, 24.652], [0.646, 1.357, 22.719], [7.644, 2.603, 24.302], [0.375, 2.759, 16.448], [1.144, 3.734, 18.802], [9.393, 8.995, 24.711], [1.267, 10.404, 14.837], [1.712, 1.868, 17.828], [9.396, 10.442, 23.194], [7.137, 6.085, 18.833], [7.642, 6.598, 22.698], [10.14, 4.334, 17.565], [0.764, 7.239, 14.49], [3.556, 9.754, 15.732], [1.62, 2.171, 14.379], [7.216, 0.397, 17.133], [8.926, 7.212, 20.504], [5.393, 2.294, 17.284], [7.426, 1.852, 14.946], [7.015, 7.946, 14.611], [-0.043, 9.383, 13.29], [0.191, 1.281, 12.215], [3.71, 5.461, 18.59], [4.513, 10.047, 18.102], [4.356, 7.81, 19.955], [5.569, 7.315, 16.849], [10.518, 8.05, 16.937], [4.255, 7.462, 14.667], [3.023, 1.737, 16.157], [6.859, 8.772, 18.544], [8.633, 3.832, 14.42], [9.074, 0.203, 20.988]]}, "notes_on_the_results": {"known_limit": "Where our DFT code holds a lanthanide's 4f shell in the core, it uses pslibrary's PAW files with an added f projector. That projector was set by agreement with VASP, so a repeat in VASP isn't wholly independent. "}, "run_times": ["melt and quench of 2 cells with the learned potential PET-MAD, 64 runs (164 atoms): 2,032 to 6,404 s each on 4 vCPUs (AMD EPYC, Intel Xeon).", "r²SCAN relaxation in our DFT code, 127 runs (164 atoms): 385 to 2,608 s each on 16 vCPUs (AMD EPYC, Intel Xeon).", "HSE06 single point in our DFT code, 4 runs (164 atoms): 927 to 1,540 s each on 16 vCPUs (AMD EPYC)."]}